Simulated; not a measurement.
{"molecule": "Mo(O2CH)2", "what": "How bis(formato)molybdenum ionises, takes up an electron and breaks into ions, in the gas", "formula": "C2H2MoO4", "ligands": {"O2CH": "formato"}, "about": "Each species is calculated as one molecule in vacuum, in its lowest form found. Molecules are chosen to fill series, and some have never been made.", "series": ["The ions of M(O2CH)2, in the gas", "The ions of MoX2, in the gas", "The ions of Mo(O2CH)ₙ, in the gas", "Ions by the loss of O2CH from M(O2CH)2, in the gas", "Ions by the loss of X from MoX2, in the gas", "Ions by the loss of O2CH from Mo(O2CH)ₙ, in the gas"], "method": {"program": "PySCF 2.15.1, with density fitting. Our own code converges most of its orbitals, by direct minimisation, moves the atoms, and does some of its sums in a faster order.", "structures": "Relaxed in ωB97X-D3(BJ) and def2-TZVP (def2-SVP on C and H past 12 atoms), with core potentials beyond Kr, and with diffuse s and p functions for an anion. Differences of its forces gave the harmonic vibrations. Hirshfeld's charges and spins rest on spherical, spin-restricted Hartree–Fock atoms in their ground configurations, with fractional fillings.", "search": "A neutral's shapes, conformers and spins were searched with the learned potential OrbMol-v2, and then with DFT. Each ion was relaxed in its likely spins, first in def2-SVP, from the neutral's structure, from forms that the potential proposed and, with up to 8 atoms, from stretched and bent ones. It's the lowest form that any start reached, even if its bonds changed. Other isomers weren't searched for, and may lie lower.", "energies": "Differences of single points on those structures, with all electrons and scalar relativity (X2C), in x2c-TZVPPall with diffuse s, p and d functions (on H, x2c-TZVPall with a diffuse s). Each electronic state is the lowest found in ωB97X-D3(BJ), and the other methods start from it. Open shells are unrestricted, and so is a singlet where that was found to lower it. The main method is ωB97M-V, whose VV10 term is added after convergence, and B2GP-PLYP is a double hybrid. Each species has the spin that is lowest in ωB97M-V, unless all three other functionals put another lower. PBE0, and r²SCAN more so, tend to spread a hole or an extra electron too widely, which makes such ions too stable. An anion counts only if it holds its electron, in ωB97M-V and at its own structure, since the energy of one that doesn't depends on the basis.", "CCSD(T)": "On BHandHLYP's determinant of the same state, in x2c-QZVPPall with diffuse s to f functions (on H, x2c-TZVPPall with diffuse s and p). The empty orbitals are cut to the natural ones with fillings over about 10⁻⁴, and MP2 adds the rest. The valence is correlated, with the outer core of groups 1 to 12 and the filled d shell of groups 13 and 14. It isn't extrapolated to a complete basis.", "shared_terms": "Every method's value includes the same spin–orbit shift, from two-component X2C with Boettger's screening, in a split-valence basis, with 30% exact and 70% non-collinear Slater exchange, whose spin part is scaled where a transition metal's spin would otherwise change. In tests that scaling itself lowered a state by up to 0.14 eV (2% of an ionisation energy), and which states had it isn't recorded. The shift can also miss much of a degenerate level's lowering, which matters most in small radicals of heavy metals. Adiabatic values and thresholds are for 0 K, with the same unscaled zero-point energies. Vertical ones have none. An affinity is positive where the anion lies below the neutral.", "neutrals_whose_search_was_refined_in_PBE0-D3(BJ)_in_dft": ["O2CH"]}, "checks_against_measurements": ["On 24 measured vertical ionisation energies of transition metals' compounds (d⁰ and d¹⁰ halides and oxides, metallocenes and two carbonyls), ωB97M-V is off by a mean of 0.22 eV (2.3%), which passes the limit of 5% that was set beforehand, as do its trends. It had no case like this one, so this counts as unchecked.", "On 23 measured adiabatic ionisation energies of transition metals' compounds (small oxides, carbonyls, Cp compounds and three monofluorides), ωB97M-V is off by a mean of 0.22 eV (2.9%), which passes the limit of 5% that was set beforehand, as do its trends. It had no case like this one, so this counts as unchecked.", "On 36 measured adiabatic electron affinities of transition metals' compounds (mostly oxides and carbonyls, with only two halides), ωB97M-V is off by a mean of 0.20 eV (9.8%), which passes the limit of 12% that was set beforehand, as do its trends. It had no case like this one, so this counts as unchecked.", "On 14 measured vertical detachment energies (two thirds of them of metal halides' closed-shell anions), ωB97M-V is off by a mean of 0.13 eV (2.7%), but that is too few to judge. It gave no value for 1 more. Its mean signed error is -2.0%, and its largest is 0.22 eV. Its differences between related molecules are 17% off, and 5 of the 5 that are clearly not zero have the right sign. The other methods' mean errors are PBE0-D3(BJ) 11.1% on 14, r²SCAN-D4 15.0% on 14, B2GP-PLYP-D3(BJ) 5.4% on 14, CCSD(T) 1.2% on 14.", "On 16 measured thresholds of dissociative ionisation (of halomethanes, three hydrides and three carbonyls), ωB97M-V is off by a mean of 0.25 eV (2.1%), which passes the limit of 3% that was set beforehand, as do its trends. It had no case like this one, so this counts as unchecked.", "Vertical affinities and the other thresholds have no check of their own."], "check_of_the_search": "120 of these molecules, of up to 25 atoms, were drawn at random and calculated again from other starts, with twice the search. Of 63 main-group ones, 59 kept their ionisation energies and adiabatic affinity within 0.05 eV (about 0.5% of an ionisation energy), and in 1 a value changed by over 0.2 eV or only one search found the ion. Of 57 with a transition metal, 54 kept their ionisation energies and adiabatic affinity within 0.05 eV (about 0.5% of an ionisation energy), and in none a value changed by over 0.2 eV or only one search found the ion.", "check_in_a_second_code": "Psi4 1.11 repeated ωB97M-V's single points for 56 small molecules drawn at random, from its own first guess and with no search for the electronic state. Of 99 adiabatic ionisation energies and affinities, 88 agree within 0.02 eV (about 0.2% of an ionisation energy, or 1% of an affinity), and 9 differ by over 0.1 eV. In 8 of those Psi4's total energies are the higher, as they would be if it stopped in a higher state. The median difference is 0.3 meV. ", "doubts": ["Some of these results are doubtful; see the notes after them."], "ionisation": {"vertical_ionisation_energy": {"eV": {"ωB97M-V": 8.52, "PBE0-D3(BJ)": 8.61, "r²SCAN-D4": 8.65, "B2GP-PLYP-D3(BJ)": 8.63, "CCSD(T)": 8.71}, "agreement": "They agree on its sign, and span 0.19 eV (2% of ωB97M-V's).", "of_which_eV": {"spin–orbit": -0.01}}, "adiabatic_ionisation_energy": {"eV": {"ωB97M-V": 7.93, "PBE0-D3(BJ)": 7.92, "r²SCAN-D4": 7.83, "B2GP-PLYP-D3(BJ)": 7.95, "CCSD(T)": 8.02}, "agreement": "They agree on its sign, and span 0.19 eV (2% of ωB97M-V's).", "of_which_eV": {"zero-point": 0.01, "spin–orbit": 0.0}}, "the_ion's_relaxation_from_the_neutral's_structure_in_ωB97M-V_eV": -0.61, "the_orbital_that_is_emptied_in_ωB97M-V": {"percent_on": {"Mo 4d": 73, "Mo 5s": 16, "O 2p": 6}, "rms_radius_Å": 1.4, "without_that_electron_it_is_a": "quartet"}}, "attachment": {"vertical_electron_affinity": {"eV": {"ωB97M-V": 0.41, "PBE0-D3(BJ)": 0.28, "r²SCAN-D4": 0.37, "B2GP-PLYP-D3(BJ)": 0.18, "CCSD(T)": 0.43}, "agreement": "They agree on its sign, and span 0.25 eV (61% of ωB97M-V's).", "of_which_eV": {"spin–orbit": 0.0}}, "adiabatic_electron_affinity": {"the_ion_is": "rearranged", "eV": {"ωB97M-V": 0.59, "PBE0-D3(BJ)": 0.73, "r²SCAN-D4": 0.74, "B2GP-PLYP-D3(BJ)": 0.66, "CCSD(T)": 0.63}, "agreement": "They agree on its sign, and span 0.15 eV (25% of ωB97M-V's).", "of_which_eV": {"zero-point": 0.07, "spin–orbit": 0.0}}, "anion's_vertical_detachment_energy": {"the_ion_is": "rearranged", "eV": {"ωB97M-V": 2.57, "PBE0-D3(BJ)": 2.76, "r²SCAN-D4": 2.89, "B2GP-PLYP-D3(BJ)": 2.67, "CCSD(T)": 2.77}, "agreement": "They agree on its sign, and span 0.32 eV (12% of ωB97M-V's).", "of_which_eV": {"spin–orbit": -0.01}}, "the_ion's_relaxation_from_the_neutral's_structure_in_ωB97M-V_eV": -0.11, "the_extra_electron's_orbital_in_the_relaxed_anion_in_ωB97M-V": {"percent_on": {"Mo 5s": 48, "Mo 4d": 43, "O 2p": 5}, "rms_radius_Å": 1.8, "without_that_electron_it_is_a": "quintet"}, "notes": ["Mo(O2CH)2⁻ has 2 stretched or broken Mo–O bonds (3.10 Å).", "A spectrum is unlikely to show the adiabatic value, since that form is so unlike the neutral, and a barrier may lie between them.", "In the search's def2-SVP, the lowest form with the neutral's bonds is a quartet 0.3 eV higher, which may not be a minimum."]}, "breaking": {"a_threshold_is": "The least energy that an electron has to bring, for two parts at rest in their lowest forms. An ion can appear later than that, since no barrier or rate of breaking is calculated, and attachment happens only at the molecule's resonances, which aren't calculated either. A negative threshold means that the step gives out energy. To break a bond into neutrals or an ion pair, an electron usually has to excite the molecule first, which can take several eV more than the energy given. Only the breaks that are listed were calculated, and another, such as one within a ligand or the loss of H2 or HX, may need less.", "breaks": [{"parts": [{"species": "Mo(O2CH)", "name": "(formato)molybdenum", "spins": {"Mo(O2CH)": "sextet", "Mo(O2CH)⁺": "quintet", "Mo(O2CH)⁻": "septet"}, "in_ωB97M-V_eV": {"adiabatic ionisation energy": 6.71, "adiabatic electron affinity": 0.98}}, {"species": "O2CH", "name": "the neutral radical of the formato ligand", "spins": {"O2CH": "doublet", "O2CH⁺": "singlet", "O2CH⁻": "singlet"}, "in_ωB97M-V_eV": {"adiabatic ionisation energy, to O2CH⁺ (rearranged)": 7.45, "adiabatic electron affinity": 3.5}, "notes": ["O2CH⁺ has 1 stretched or broken C–H bond (1.91 Å) and 1 new O–H contact at a bonding distance (0.99 Å).", "In the search's def2-SVP, the lowest form with the neutral's bonds is a triplet 4.2 eV higher, which may not be a minimum."]}], "thresholds": [{"bond dissociation energy at 0 K": "Mo(O2CH)2 → Mo(O2CH) + O2CH", "eV": {"ωB97M-V": 5.49, "PBE0-D3(BJ)": 5.26, "r²SCAN-D4": 5.11, "B2GP-PLYP-D3(BJ)": 5.67, "CCSD(T)": 5.68}, "agreement": "They agree on its sign, and span 0.57 eV (10% of ωB97M-V's).", "of_which_eV": {"zero-point": -0.19, "spin–orbit": 0.0}}, {"dissociative ionisation": "e⁻ + Mo(O2CH)2 → Mo(O2CH)⁺ + O2CH + 2 e⁻", "eV": {"ωB97M-V": 12.21, "PBE0-D3(BJ)": 12.04, "r²SCAN-D4": 11.95, "B2GP-PLYP-D3(BJ)": 12.38, "CCSD(T)": 12.42}, "agreement": "They agree on its sign, and span 0.47 eV (4% of ωB97M-V's).", "of_which_eV": {"zero-point": -0.17, "spin–orbit": 0.0}, "dissociation_energy_of_Mo(O2CH)2⁺_into_these_in_ωB97M-V_eV": 4.27}, {"dissociative ionisation": "e⁻ + Mo(O2CH)2 → Mo(O2CH) + O2CH⁺ (rearranged) + 2 e⁻", "eV": {"ωB97M-V": 12.94, "PBE0-D3(BJ)": 12.91, "r²SCAN-D4": 12.91, "B2GP-PLYP-D3(BJ)": 13.02, "CCSD(T)": 13.1}, "agreement": "They agree on its sign, and span 0.19 eV (1% of ωB97M-V's).", "of_which_eV": {"zero-point": -0.09, "spin–orbit": 0.0}, "dissociation_energy_of_Mo(O2CH)2⁺_into_these_in_ωB97M-V_eV": 5.01}, {"dissociative attachment": "e⁻ + Mo(O2CH)2 → Mo(O2CH)⁻ + O2CH", "eV": {"ωB97M-V": 4.52, "PBE0-D3(BJ)": 4.24, "r²SCAN-D4": 4.06, "B2GP-PLYP-D3(BJ)": 4.71, "CCSD(T)": 4.59}, "agreement": "They agree on its sign, and span 0.65 eV (14% of ωB97M-V's).", "of_which_eV": {"zero-point": -0.21, "spin–orbit": 0.01}, "dissociation_energy_of_Mo(O2CH)2⁻_into_these_in_ωB97M-V_eV": 5.11}, {"dissociative attachment": "e⁻ + Mo(O2CH)2 → Mo(O2CH) + O2CH⁻", "eV": {"ωB97M-V": 2.0, "PBE0-D3(BJ)": 1.92, "r²SCAN-D4": 1.9, "B2GP-PLYP-D3(BJ)": 2.06, "CCSD(T)": 2.1}, "agreement": "They agree on its sign, and span 0.20 eV (10% of ωB97M-V's).", "of_which_eV": {"zero-point": -0.13, "spin–orbit": 0.0}, "dissociation_energy_of_Mo(O2CH)2⁻_into_these_in_ωB97M-V_eV": 2.59}, {"ion pair": "e⁻ + Mo(O2CH)2 → Mo(O2CH)⁺ + O2CH⁻ + e⁻", "eV": {"ωB97M-V": 8.71, "PBE0-D3(BJ)": 8.71, "r²SCAN-D4": 8.75, "B2GP-PLYP-D3(BJ)": 8.76, "CCSD(T)": 8.84}, "agreement": "They agree on its sign, and span 0.13 eV (1% of ωB97M-V's).", "of_which_eV": {"zero-point": -0.1, "spin–orbit": 0.0}}]}], "notes": ["In ωB97M-V the lowest dissociative ionisation here is e⁻ + Mo(O2CH)2 → Mo(O2CH)⁺ + O2CH + 2 e⁻, at 12.21 eV. It's the lowest in the other methods too.", "In ωB97M-V the lowest dissociative attachment here is e⁻ + Mo(O2CH)2 → Mo(O2CH) + O2CH⁻, at 2.00 eV. It's the lowest in the other methods too."]}, "structures": [{"species": "Mo(O2CH)2", "spin": "quintet", "⟨S²⟩_in_ωB97M-V": 6.01, "spins_relaxed": ["singlet", "triplet", "quintet"], "starts_relaxed": {"by the learned potential": 46, "by DFT": 4}, "in_ωB97X-D3(BJ)": {"parts": [{"part": "Mo", "count": 1, "Hirshfeld_charge_e": 0.61, "Hirshfeld_spin": 3.69}, {"part": "O2CH", "count": 2, "distances_Å": {"Mo–O": [2.167, 2.167]}, "Hirshfeld_charge_e": -0.3, "Hirshfeld_spin": 0.16}], "angles_degrees": {"O–Mo–O": [61, 119, 180]}, "zero_point_energy_eV": 1.307, "atoms_Å": "Mo 0.000 0.000 0.000; O 0.658 -0.911 -1.853; C 0.093 -1.992 -1.520; O -0.519 -2.062 -0.416; H 0.133 -2.863 -2.185; O -0.658 0.911 1.853; C -0.093 1.991 1.520; O 0.519 2.062 0.416; H -0.132 2.863 2.186"}}, {"species": "Mo(O2CH)2⁺", "spin": "quartet", "⟨S²⟩_in_ωB97M-V": 3.76, "spins_relaxed": ["doublet", "quartet", "sextet"], "starts_relaxed": {"by the learned potential": 44, "by DFT": 6}, "in_ωB97X-D3(BJ)": {"parts": [{"part": "Mo", "count": 1, "Hirshfeld_charge_e": 1.04, "Hirshfeld_spin": 2.72}, {"part": "O2CH", "count": 2, "distances_Å": {"Mo–O": [2.007, 2.107]}, "Hirshfeld_charge_e": -0.02, "Hirshfeld_spin": 0.14}], "angles_degrees": {"O–Mo–O": [63, 107, 115, 177]}, "zero_point_energy_eV": 1.316, "atoms_Å": "Mo 0.000 0.000 0.000; O -0.298 -1.652 -1.273; C -1.369 -1.898 -0.652; O -1.649 -1.098 0.319; H -2.033 -2.728 -0.906; O 1.250 -0.333 1.534; C 1.079 0.855 2.001; O 0.282 1.590 1.354; H 1.605 1.186 2.900"}}, {"species": "Mo(O2CH)2⁻", "spin": "sextet", "⟨S²⟩_in_ωB97M-V": 8.76, "spins_relaxed": ["doublet", "quartet", "sextet"], "electronic_energies_of_other_low_spins_over_this_one_eV": {"quartet": {"ωB97M-V": 0.04, "PBE0-D3(BJ)": 0.39, "r²SCAN-D4": 0.31, "B2GP-PLYP-D3(BJ)": 0.33}}, "starts_relaxed": {"by the learned potential": 60, "by DFT": 6}, "in_ωB97X-D3(BJ)": {"parts": [{"part": "Mo", "count": 1, "Hirshfeld_charge_e": 0.21, "Hirshfeld_spin": 4.68}, {"part": "O2CH", "count": 2, "distances_Å": {"Mo–O": [2.151, 3.097]}, "Hirshfeld_charge_e": -0.6, "Hirshfeld_spin": 0.16}], "angles_degrees": {"O–Mo–O": [46, 120, 133, 179]}, "zero_point_energy_eV": 1.236, "atoms_Å": "Mo 0.000 0.000 0.000; O -1.395 -1.192 1.123; C -2.445 -0.579 1.519; O -2.739 0.598 1.317; H -3.141 -1.217 2.108; O 1.392 1.210 -1.107; C 2.312 1.764 -0.414; O 2.489 1.667 0.799; H 3.007 2.394 -1.013"}}], "notes_on_the_results": {"doubts": ["The quartet of Mo(O2CH)2⁻ lies too close to its sextet to be sure of its spin.", "The quintet of Mo(O2CH)⁻ lies too close to its septet to be sure of its spin.", "In the reference determinant of CCSD(T), Mo(O2CH)2⁻ at the neutral's structure is a mixture of spins (⟨S²⟩ is 4.08, against 3.75 for a pure quartet), which makes CCSD(T) and B2GP-PLYP-D3(BJ) less sure."]}, "run_times": ["search over shapes, conformers and spins, with the learned potential OrbMol-v2, 2 runs (5 to 9 atoms): 21 to 28 s each on 4 vCPUs (AMD EPYC, Intel Xeon).", "ωB97X-D3(BJ) relaxations of a neutral species, with its vibrations, and its single points in four functionals and with spin–orbit coupling, and its ions at that structure, its Hartree–Fock orbitals and its dipole in small fields, in PySCF (9 atoms): 1,481 s on 8 vCPUs (Intel Xeon).", "CCSD(T) in a quadruple-zeta basis, in PySCF, 6 runs (9 atoms): 1,504 to 2,787 s each on 32 vCPUs (AMD EPYC, Intel Xeon).", "search over the ions' shapes, conformers and spins, with the learned potential OrbMol-v2, 3 runs (4 to 9 atoms): 30 to 71 s each on 4 vCPUs (AMD EPYC, Intel Xeon).", "ωB97X-D3(BJ) relaxations of a cation, with its vibrations, and its single points in four functionals and with spin–orbit coupling, in PySCF (9 atoms): 1,745 s on 8 vCPUs (AMD EPYC).", "ωB97X-D3(BJ) relaxations of an anion, with its vibrations, and its single points in four functionals and with spin–orbit coupling, in PySCF (9 atoms): 1,427 s on 8 vCPUs (Intel Xeon).", "ωB97X-D3(BJ) relaxations of a neutral species, with its vibrations, and its single points in four functionals and with spin–orbit coupling, and its ions at that structure, its Hartree–Fock orbitals and its dipole in small fields, in PySCF, 2 runs (4 to 5 atoms): 156 to 816 s each on 4 vCPUs (AMD EPYC, Intel Xeon).", "CCSD(T) in a quadruple-zeta basis, in PySCF, 6 runs (5 atoms): 339 to 624 s each on 8 vCPUs (AMD EPYC).", "ωB97X-D3(BJ) relaxations of a cation, with its vibrations, and its single points in four functionals and with spin–orbit coupling, in PySCF, 2 runs (4 to 5 atoms): 100 to 410 s each on 4 vCPUs (AMD EPYC).", "ωB97X-D3(BJ) relaxations of an anion, with its vibrations, and its single points in four functionals and with spin–orbit coupling, in PySCF, 2 runs (4 to 5 atoms): 104 to 572 s each on 4 vCPUs (AMD EPYC).", "CCSD(T) in a quadruple-zeta basis, in PySCF, 3 runs (4 atoms): 13 to 82 s each on 4 vCPUs (AMD EPYC)."]}